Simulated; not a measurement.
{"property": "binding energies and charge levels of a defect pair", "host": "zinc-blende GaAs", "formula": "GaAs", "space_group": "F-43m", "defect": "Be on a site of Ga next to Sn on a site of Ga", "symbol": "Be_Ga–Sn_Ga", "method": "The defects' values and the gaps are calculated by DFT, and not measured. The main ones are the hybrid HSE06's, with r²SCAN's beside them where those were obtained. The program is the DFT code, a plane-wave PAW code, at 420 eV, with one mean-value k-point in each supercell. In every functional the cell is held at r²SCAN's lattice, and the host's sites and the distances between them are r²SCAN's. At each charge r²SCAN relaxed many starts in the small cell (sites, bonds made or broken, spins and random moves), and the best of those in the main cell. HSE06 then relaxed the best few at the charges that might be stable, with further starts where a carrier might settle on one atom. In the main cell the lowest states' energies add r²SCAN's change from that k-point to a 2×2×2 mesh. Charged cells have Kumagai and Oba's correction (Phys. Rev. B 89, 195205), by our own code, with the static permittivity. Band edges are the perfect crystal's in the same functional, a hybrid's from a coarse mesh plus r²SCAN's change to a fine one, and they aren't shifted to the measured gap. As a check of the size, r²SCAN's lowest structures were relaxed again in the large cell. There is no spin–orbit coupling, dispersion term or vibrational energy. Each run's spin is collinear and fixed. Open shells with no net spin were tried only on dangling bonds in a covalent crystal, or where some moments had turned over by themselves. Holes on separate anions were mostly tried only with parallel spins, so their net spin is undecided.", "known_error": "Against 60 measured levels of pairs, most of them in Si and none a deep one in an oxide, this method's HSE06 missed by 0.09 eV on average and by at most 0.42, so close levels or spins may be in the wrong order, and 14 of the 60 came out metastable or at or beyond a band's edge. Against 18 measured binding energies HSE06 missed by 0.21 eV on average and by at most 0.74, nearly always binding too strongly. Other functionals' values weren't checked against measurements. Levels in wide-gap oxides and nitrides are probably less sure, since they move with the share of exact exchange. The large cell moved about 95% of r²SCAN's levels and bindings by 0.09 eV or less, though it tends to move a layered host's further. Searching 61 defects again, with three times the random moves, found a lower state in HSE06 for 5 of them, by 0.2 to 0.5 eV, and at 7 of 183 stable charges.", "definitions": "The two parts are nearest neighbours of their kinds of site, and an interstitial lies beside its partner or on an atom beside it. A binding energy is the separate parts' energy less the pair's, so it's positive where they attract. At a fixed charge the parts share it in the cheapest way that their counted states allow, which may leave a hole (h⁺) or an electron (e⁻) to the crystal. At a given Fermi level each has its own stable charge, and electrons come and go at that level. A neutral defect is the lowest of its neutral state and its charged ones with their carriers given to the crystal, at the band's edge or self-trapped. Each charge has the lowest sites, shape and spin that were found for it, so a level may join states on unlike sites. Levels are thermodynamic. Stable charges, structures and unlabelled values are HSE06's. A level at or just beyond an edge is of a localised state, and may lie inside the real gap, above all where HSE06's is too narrow. Another functional's values are for the same charges, from its own valence band, and may lie outside its own gap. They're left out where no such state was obtained in it, or its lowest isn't counted. A state isn't counted if a carrier has over 30% of its weight spread on the far half of the atoms, so shallow, hydrogen-like levels are missing, and such a donor or acceptor shows as charged across the gap. Nor is one in which the host breaks down at an extreme charge, by joining its anions with more holes than the parts bring or by further atoms leaving their sites, though most that have a milder charge's shape do count, as do most pairs with v_O at +2. Such states weren't searched in full. A state's energy is its cell's less the perfect cell's, with its electrons exchanged at the valence band's top and no reservoir for its atoms. Its nearest atoms are in Å from its middle. An atom's moment is the spin in its share of the cell, which can be a neighbour's dangling bond's. A small v is a vacancy.", "notes_with_values_in_HSE06_unless_they_name_another_method": [], "band_gap_eV": {"HSE06": 1.35, "r2SCAN": 0.96}, "binding_energies": {"at_fixed_charge": [{"reaction": "Be_Ga(-1) + Sn_Ga(+1) → Be_Ga–Sn_Ga(0)", "binding_eV": {"HSE06": 0.31, "r2SCAN": 0.3, "r2SCAN_in_the_large_cell": 0.29}}], "by_fermi_level_in_HSE06": [{"fermi_level": "the valence band's top", "reaction": "Be_Ga(-1) + Sn_Ga(+1) → Be_Ga–Sn_Ga(0)", "binding_eV": {"HSE06": 0.31}}, {"fermi_level": "mid-gap", "reaction": "Be_Ga(-1) + Sn_Ga(+1) → Be_Ga–Sn_Ga(0)", "binding_eV": {"HSE06": 0.31}}, {"fermi_level": "the conduction band's bottom", "reaction": "Be_Ga(-1) + Sn_Ga(+1) → Be_Ga–Sn_Ga(0)", "binding_eV": {"HSE06": 0.31}}], "between_neutral_defects_in_HSE06": {"binding_eV": {"HSE06": 1.66}, "with_their_carriers_in_the_crystal": ["Be_Ga(-1)", "Sn_Ga(+1)"]}, "further_apart_in_r2SCAN": {"charge": 0, "about": "Some pairings beyond nearest neighbours, on the nearest pair's kinds of site, each relaxed once at its spin, with no search. A negative energy means that it's bound more strongly.", "pairings": [{"sites_apart_Å": 5.67, "energy_above_the_nearest_pair_eV": {"r2SCAN": 0.09}}]}}, "stable_charges_in_HSE06": [0], "charge_transition_levels": [], "parts_alone": {"Be_Ga": {"stable_charges_in_HSE06": [-1], "charge_transition_levels": []}, "Sn_Ga": {"stable_charges_in_HSE06": [1], "charge_transition_levels": []}}, "states": [{"method": "HSE06, with r²SCAN's change to the finer mesh in its energy", "charge": 0, "stable_for_fermi_levels_eV": [0.0, 1.35], "net_spin_μB": 0, "structure": "One Be lies on a 4-fold site of Ga, with 4 As at 2.28 to 2.30 Å. One Sn lies on a 4-fold site of Ga, with 4 As at 2.59 to 2.60 Å. Those two atoms are 4.00 Å apart.", "energy_eV": {"HSE06": 1446.72}, "of_which_Kumagai_Oba_correction_eV": 0, "nearest_atoms": ["Be 1.41 -1.41 0.03", "Sn -1.41 1.41 -0.03", "As 2.71 -0.06 1.32", "As 2.71 -2.71 -1.33", "As 0.06 -2.71 1.32", "As 0.14 -0.14 -1.40", "As 0.04 2.93 1.49", "As -2.93 -0.04 1.49", "As -2.93 2.93 -1.49"]}], "search": {"charges_tried": [-2, -1, 0, 1, 2], "r2SCAN_relaxations_in_the_small_cell": 229, "r2SCAN_relaxations_in_the_main_cell": 9, "HSE06_relaxations": 1}, "host_crystal": {"lattice": "relaxed in r²SCAN", "primitive_cell_Å": ["2.8335 -2.8335 0.0000", "-2.8335 0.0000 -2.8333", "2.8335 2.8335 0.0000"], "atoms_Å": ["Ga 0.0000 0.0000 0.0000", "As 1.4167 -1.4167 -1.4167"], "static_permittivity_in_r2SCAN_xx_yy_zz": [13.6, 13.6, 13.6], "supercells": {"small": {"atoms": 64, "nearest_image_Å": 11.3}, "main": {"atoms": 216, "nearest_image_Å": 17.0, "matrix": [[3, 6, 3], [3, 0, 3], [3, 0, -3]], "k_point": [0.23, -0.23, -0.25]}, "large": {"atoms": 440, "nearest_image_Å": 23.7}}}, "run_times": ["search of many r²SCAN relaxations, four at a time, in the small cell, 9 runs (64 atoms): 400 to 2,227 s each on 16 vCPUs (AMD EPYC).", "r²SCAN relaxation, in the main cell: 72 s on 32 vCPUs (AMD EPYC).", "r²SCAN relaxation, in the main cell, 10 runs: 6 to 17 s each on one H100.", "HSE06 band edges, in the primitive cell (2 atoms): 15 s on 32 vCPUs (AMD EPYC).", "r²SCAN band edges, in the primitive cell, 2 runs (2 atoms): 6 to 25 s each on 32 vCPUs (AMD EPYC).", "HSE06 relaxation, in the main cell, 2 runs: 16 to 19 s each on one H100.", "r²SCAN single point, in the main cell on 2×2×2 k-points: 273 s on 32 vCPUs (AMD EPYC).", "r²SCAN single point, in the main cell on 2×2×2 k-points, 5 runs: 11 s each on one H100.", "r²SCAN single point, in the main cell: 5 s on one H100.", "r²SCAN relaxation, in the large cell, 2 runs: 14 to 18 s each on one H100."]}